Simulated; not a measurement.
{"formula": "BaTiO3", "space_group": "P4mm", "property": "point defect", "of": {"defect": "interstitial Na"}, "method": {"name": "r²SCAN supercell at one k-point, searched from several starting structures in PBEsol, relaxed in VASP, given its energies by single points in our DFT code, corrected for its size, and set against HSE06's band edges, with VASP's changes of energy in a larger supercell of 130 atoms", "program": "VASP 6.6.1 for the supercells' structures, with our DFT code for their energies, our DFT code for the band edges and the permittivity, and pydefect 0.10.1 for the correction", "known_error": "This sort of defect wasn't checked systematically, but donors' levels deeper than 0.1 eV were 0.4 eV from measured ones on average, and anion vacancies' 0.6 eV; formation energies were 0.5 eV off for Schottky and Frenkel pairs, nearly all in halides, and a like calculation of neutral oxygen vacancies was 0.8 eV off; those tests had no larger supercell. All those tests but the oxygen vacancies' had VASP's energies for the supercells, and not our DFT code's. The cells weren't relaxed again in our DFT code, which would usually change the energies only slightly."}, "notes": ["Charges from +1 to −1 were calculated, in a supercell of 60 atoms whose images lie 9.8 Å apart. There, at one mean-value k-point, away from Γ, VASP relaxed ten defect structures with PBEsol, and then, with r²SCAN, the best at each charge that the defect held. A relaxation stops, often at its first step in the second functional, once it is predicted to gain under 4 meV more in the first or 8 meV in the second, and that gain is counted. One that runs out of steps may have up to 50 meV left. The size correction (after Kumagai and Oba) uses a static permittivity taken as 21 to over 200 by axis. In our DFT code's perturbation theory with r²SCAN a polar vibration is imaginary, at 129i cm⁻¹, so the crystal has no static permittivity of its own, and that vibration is taken as real and very soft.", "Only its likeliest places were calculated, so a lower one may have been missed. Only the nearest neighbours are listed, so longer bonds may be left out. In such a compound of Ti, HSE06's gap may be too wide as well as too narrow, and the levels' depths err with it. The edges' error also passes into the formation energies of charged states, and of those with a shallow or localised carrier.", "The remaining notes are on the crystal's structure and ground state.", "The gap in r²SCAN is typically 20 to 30% too narrow, by our tests."], "caution": "Some of these results are doubtful; see the notes after them.", "structure": {"cell": {"a": 3.972, "c": 4.113}, "sites": [["Ba", "1a", 0, 0, 0], ["Ti", "1b", 0.5, 0.5, 0.4819], ["O", "1b", 0.5, 0.5, 0.0391], ["O", "2c", 0.5, 0, 0.5222]], "relaxed_in": "r²SCAN", "starting_structure": "a measured one from the Crystallography Open Database"}, "values": {"host_band_gap_eV": 3.31, "stable_charges": [1, 0], "transition_levels": [{"charges": "+1/0", "above_valence_band_eV": 3.31, "below_conduction_band_eV": 0.0, "kind": "shallow donor"}], "formation_energy_with_fermi_level_at_valence_band_top_eV": {"+1": -0.23, "0": 3.08}, "formation_energy_with_fermi_level_in_mid_gap_eV": 1.43, "growth_for_these_energies": {"favours_the_defect": "most", "chemical_potentials_from_elements_at_0_K_eV": {"Na": 0.0}, "in_equilibrium_with": ["elemental Na"]}}, "ground_state": {"method": "r²SCAN", "program": "our DFT code", "energy_above_hull_meV_per_atom": 0, "magnetic_order": "none"}, "notes_on_the_results": {"notes": ["By its imaginary polar vibration the perfect crystal would distort at 0 K, and these numbers are for the undistorted form.", "Aligned by the mean electrostatic potential, HSE06's valence-band top lies 0.71 eV below r²SCAN's, and its conduction-band bottom 0.42 eV above r²SCAN's, whose gap is 2.18 eV with the supercell's settings. Unless it is said below, a deep level stays put while those edges move, so its depth changes by that edge's shift.", "The formation energies and levels are from single points in our DFT code with r²SCAN, at the same k-point, on the structures that VASP relaxed: the perfect cell's and the defect's at a charge of +1. The elements' energies are our DFT code's too, as the chemical potentials are. The structures, the spins, the orbitals that decide which states count, the band masses and the changes in the larger supercell are VASP's. So are r²SCAN's own gap and band edges above.", "With r²SCAN, VASP also relaxed the states that are stable or nearly so in a larger supercell, of 130 atoms whose images lie 12.6 Å apart, and corrected them likewise. That changed their energies by −0.06 eV at +1. The results include those changes, while the structures and any other state's energy are the first cell's. Counting from the valence-band top, the first cell alone gave (+1/0) shallow, under 0.01 eV from the conduction-band bottom by a hydrogen-like model.", "The level (+1/0) is shallow: no deeper state of its electron was found by a search that began in PBEsol, and a hydrogen-like model with a calculated band mass of 0.67 free-electron masses binds it by under 0.01 eV.", "At a charge of +1, it has 4 O at 2.06 Å and 2 Ba at 2.47 Å.", "With the Fermi level less than 0.23 eV above the valence-band top its energy is below zero, so it would form until it had pushed the Fermi level back.", "Another form of this crystal is 2 meV per atom lower, so this one may be unstable to a distortion that this supercell can't hold.", "The functionals r²SCAN, HSE06 and DD-RSH-CAM agree that this defect can turn positive (a donor level), and that it is stable at a charge of +1 and 0. A level counts here however deep it is, and needn't dope the crystal. The one level that can be compared is (+1/0): r²SCAN, HSE06 and DD-RSH-CAM make it shallow by the same hydrogen-like model, and differ by under 1% of the gap. These results aren't independent: each hybrid starts from r²SCAN's structures and spins and tries no other charge, and r²SCAN takes HSE06's band edges. The programs differ too, since r²SCAN's energies are our DFT code's and a hybrid's are VASP's, which can account for part of any disagreement."]}, "run_times": {"this_property": ["Our DFT code, r²SCAN single point, 3 runs: from 5 s (5 atoms, 128 k-points) to 21 s (60 atoms, 1 k-point) on 4 vCPUs, summing to 44 s.", "Our DFT code, HSE06 single point (5 atoms, 128 k-points): 11 s on 16 vCPUs (AMD EPYC).", "Our DFT code, r²SCAN single point with band energies (5 atoms, 250 k-points, bands at 4 k-points): 5 s on 4 vCPUs (AMD EPYC).", "Our DFT code, r²SCAN DFPT Γ-point phonons, permittivity and Born charges with their ground state (5 atoms, 250 k-points, further k-points of its own for the field's response): 31 s on 4 vCPUs (Intel Xeon).", "pydefect, finite-size charge corrections, 13 runs: 2 to 4 s each on 4 vCPUs, summing to 41 s.", "Its runs, timed or not, include those on the perfect crystal, and any on an element, but not those behind its hull of competing phases."]}}